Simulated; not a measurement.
{"material": "amorphous Ti₀.₇Hf₀.₃O₂ on InGaAs₂", "family": "amorphous insulators on silicon, germanium and other cubic channels", "design": {"channel": "InGaAs2", "host": "Ti", "guest": "Hf", "share": 0.3, "nitrogen": 0}, "what": "one periodic stack of amorphous Ti₀.₇Hf₀.₃O₂ and InGaAs₂(001), with two interfaces", "formula": "Ga24Hf14In24Ti33As40O106", "method": "A stack is periodic, with two abrupt interfaces on InGaAs₂(001), and has no native oxide, interlayer, hydrogen or fixed charge. Both of the channel's faces end in Ga and In. The insulator has just enough extra anions to take the electrons of the faces' cut bonds. The channel is an unstrained, ordered cell of eight atoms, and not a random alloy. The insulator was melted and quenched between the faces by the learned potential PET-MAD, with every mass set to 25 u, under restraints that keep the channel whole, its back bonds free of anions, the anions apart and the film unpolarised. Then r²SCAN relaxed it for up to about eight steps at one k-point, with the channel's inner planes held, and lined up the two sides by the potentials at their atoms. The insulator's edges are medians over 6 cells of the glass alone, which PET-MAD quenched and r²SCAN relaxed. They are from PBE0 with 1/ε∞ of exact exchange, in one snapshot of PET-MAD's zero-point and 300 K vibrations. The channel's edges are HSE06's at r²SCAN's lattice, with the valence edge raised as spin–orbit coupling raises r²SCAN's. The code is our DFT code, but for the channel's lattice and spin–orbit shift and the glass's ε∞, which are VASP's.", "check_against_measurements": {"summary": "This method failed its check, against internal photoemission from one group on 12 channels and photoemission from seven groups on silicon. Between channels, a change in the insulator's conduction edge over the channel's valence edge was 0.68 eV off (root mean square), where 0.5 was allowed and predicting no change gives 0.70. A change of insulator was 0.69 eV off for electrons, against 0.64, and 0.87 for holes, against 0.92. Without silica, both were about twice as far off as predicting no change. Against internal photoemission, the conduction edges of insulators other than silica lay 0.5 eV too low on silicon, on average, and 0.5 eV too high on germanium. Barriers for holes were 0.7 eV too high on average, and Al₂O₃'s and HfO₂'s on silicon 0.9 to 2.3 eV too high. Nine of the alloy channels weren't compared, SiGe among them. The channel's gap, which the barrier for electrons subtracts, is unchecked, as are the density, the permittivity and the bonds.", "properties": {}}, "caveats": ["The potential feels no long-range field, and it sets where the ions near the interface end up, and so the interface's dipole. Melting eight pairs again in r²SCAN moved their mean barriers by up to 0.7 eV, and the standard errors leave that out.", "A stack has a gap if r²SCAN gives it over 0.3 eV at its one k-point. The others are averaged in, and the mean is unsound if they are the majority.", "By our own rule, a cell is partly crystallised if its cations' strongest Bragg peak is over half a perfect crystal's. Glassy ones have 0.15 to 0.4 of it, and some lie between.", "The hybrid's gaps of these glasses can miss those of real films by about 2 eV either way. Silica's is 9.9 eV against a measured 8.9 (Afanas'ev and Stesmans, 2000)."], "this_stack": {"electron_barrier_ev": 1.822, "hole_barrier_ev": 2.575, "r2scan_gap_at_one_k_point_ev": 1.557}, "mean_of_all_stacks": {"electron_barrier_ev": 1.657, "hole_barrier_ev": 2.739, "percent_with_a_gap": 100.0}, "partly_crystallised": false, "strongest_bragg_peak_of_the_cations": 0.246, "mean_atom_of_the_channel_faces": {"bonds_to_insulator_anions": 2.188, "bonds_to_insulator_cations": 0.188, "bonds_along_the_face": 0.0, "share_with_under_four_bonds": 0.0}, "largest_force_left_ev_angstrom": 0.47, "quench_ps": 13.8, "structure_from_learned_potential": {"lattice_angstrom": [[11.782, 0.0, 0.0], [0.0, 11.782, 0.0], [0.0, 0.0, 31.708]], "sites_fractional": [["Ga", 0.9941, 0.9941, 0.4554], ["In", 0.2228, 0.2418, 0.4782], ["Ga", 0.0171, 0.5278, 0.4697], ["In", 0.2255, 0.7228, 0.4575], ["Ga", 0.503, 0.0159, 0.4587], ["In", 0.7205, 0.2219, 0.467], ["Ga", 0.5362, 0.5174, 0.468], ["In", 0.7703, 0.7619, 0.4616], ["As", 0.1107, 0.3746, 0.4246], ["As", 0.3752, 0.1417, 0.4204], ["As", 0.1173, 0.8722, 0.4129], ["As", 0.3952, 0.6213, 0.4203], ["As", 0.6171, 0.3718, 0.4199], ["As", 0.88, 0.1326, 0.418], ["As", 0.615, 0.8736, 0.4188], ["As", 0.8981, 0.6316, 0.4155], ["Ga", 0.0001, 0.2565, 0.3728], ["In", 0.257, 0.0065, 0.3719], ["Ga", 0.0017, 0.7518, 0.368], ["In", 0.251, 0.4949, 0.3746], ["Ga", 0.4971, 0.2514, 0.3722], ["In", 0.7493, 0.9996, 0.3718], ["Ga", 0.4997, 0.7499, 0.3719], ["In", 0.7548, 0.5014, 0.3737], ["As", 0.1151, 0.125, 0.3251], ["As", 0.385, 0.375, 0.3251], ["As", 0.1151, 0.625, 0.3251], ["As", 0.385, 0.875, 0.3251], ["As", 0.6151, 0.125, 0.3251], ["As", 0.885, 0.375, 0.3251], ["As", 0.6151, 0.625, 0.3251], ["As", 0.885, 0.875, 0.3251], ["Ga", 0.0, 0.0, 0.2787], ["In", 0.25, 0.25, 0.2787], ["Ga", 0.0, 0.5, 0.2787], ["In", 0.25, 0.75, 0.2787], ["Ga", 0.5, 0.0, 0.2787], ["In", 0.75, 0.25, 0.2787], ["Ga", 0.5, 0.5, 0.2787], ["In", 0.75, 0.75, 0.2787], ["As", 0.1151, 0.375, 0.2322], ["As", 0.385, 0.125, 0.2322], ["As", 0.1151, 0.875, 0.2322], ["As", 0.385, 0.625, 0.2322], ["As", 0.6151, 0.375, 0.2322], ["As", 0.885, 0.125, 0.2322], ["As", 0.6151, 0.875, 0.2322], ["As", 0.885, 0.625, 0.2322], ["Ga", 0.0, 0.25, 0.1858], ["In", 0.25, 0.0, 0.1858], ["Ga", 0.0, 0.75, 0.1858], ["In", 0.25, 0.5, 0.1858], ["Ga", 0.5, 0.25, 0.1858], ["In", 0.75, 0.0, 0.1858], ["Ga", 0.5, 0.75, 0.1858], ["In", 0.75, 0.5, 0.1858], ["As", 0.1151, 0.125, 0.1393], ["As", 0.385, 0.375, 0.1393], ["As", 0.1151, 0.625, 0.1393], ["As", 0.385, 0.875, 0.1393], ["As", 0.6151, 0.125, 0.1393], ["As", 0.885, 0.375, 0.1393], ["As", 0.6151, 0.625, 0.1393], ["As", 0.885, 0.875, 0.1393], ["Ga", 0.0016, 0.9979, 0.0965], ["In", 0.2541, 0.2519, 0.0926], ["Ga", 0.0016, 0.4988, 0.0947], ["In", 0.2544, 0.7501, 0.0904], ["Ga", 0.4985, 0.0011, 0.0948], ["In", 0.7443, 0.254, 0.0913], ["Ga", 0.501, 0.5045, 0.0874], ["In", 0.7474, 0.747, 0.0915], ["As", 0.1283, 0.3918, 0.0474], ["As", 0.3878, 0.1229, 0.0469], ["As", 0.1085, 0.8784, 0.0485], ["As", 0.3926, 0.6417, 0.0367], ["As", 0.6182, 0.3742, 0.0378], ["As", 0.8931, 0.1245, 0.051], ["As", 0.6205, 0.8902, 0.05], ["As", 0.879, 0.606, 0.0479], ["Ga", 0.0169, 0.2494, 0.0107], ["In", 0.2194, 0.0317, 0.0065], ["Ga", 0.9844, 0.7472, 0.0073], ["In", 0.2223, 0.546, 0.9957], ["Ga", 0.5131, 0.2271, 0.9971], ["In", 0.7858, 0.982, 0.0047], ["Ga", 0.5206, 0.7842, 0.9949], ["In", 0.7966, 0.455, 0.9925], ["O", 0.9425, 0.8249, 0.8056], ["Ti", 0.256, 0.6082, 0.8034], ["Ti", 0.3595, 0.886, 0.5444], ["O", 0.8332, 0.5141, 0.7631], ["Hf", 0.432, 0.6856, 0.6058], ["O", 0.6971, 0.1721, 0.6072], ["O", 0.0871, 0.6213, 0.7846], ["Ti", 0.4121, 0.842, 0.683], ["O", 0.6898, 0.4442, 0.5536], ["O", 0.7071, 0.9102, 0.5451], ["O", 0.5243, 0.7936, 0.6439], ["Hf", 0.5838, 0.0172, 0.9253], ["O", 0.2772, 0.7848, 0.9302], ["Ti", 0.8989, 0.2738, 0.9171], ["O", 0.8944, 0.4788, 0.5011], ["Ti", 0.6469, 0.8267, 0.5931], ["Ti", 0.0448, 0.4353, 0.6842], ["O", 0.0646, 0.8489, 0.5515], ["O", 0.2899, 0.7827, 0.5938], ["Hf", 0.6504, 0.0726, 0.5546], ["O", 0.2571, 0.7686, 0.7864], ["O", 0.2955, 0.1425, 0.6362], ["Ti", 0.6673, 0.5353, 0.61], ["O", 0.0682, 0.0225, 0.8802], ["O", 0.0492, 0.6603, 0.6034], ["Ti", 0.1411, 0.7192, 0.9228], ["Hf", 0.8786, 0.8905, 0.7508], ["O", 0.6093, 0.1293, 0.9701], ["O", 0.3858, 0.4282, 0.681], ["Hf", 0.5454, 0.6565, 0.8625], ["O", 0.087, 0.375, 0.6345], ["Ti", 0.6609, 0.2207, 0.8471], ["O", 0.356, 0.6795, 0.6703], ["O", 0.5901, 0.3813, 0.744], ["O", 0.2239, 0.0104, 0.9412], ["O", 0.1023, 0.0733, 0.4898], ["Ti", 0.9737, 0.5113, 0.7979], ["Ti", 0.3381, 0.4325, 0.5466], ["O", 0.1227, 0.9147, 0.8209], ["O", 0.7852, 0.0084, 0.7948], ["Ti", 0.088, 0.789, 0.7841], ["O", 0.8852, 0.6465, 0.9348], ["Ti", 0.6768, 0.4635, 0.7837], ["O", 0.5601, 0.9491, 0.796], ["O", 0.6958, 0.898, 0.7319], ["Ti", 0.6128, 0.7769, 0.7628], ["Hf", 0.8875, 0.8655, 0.5476], ["O", 0.6375, 0.7107, 0.9701], ["O", 0.6123, 0.0896, 0.4908], ["O", 0.1153, 0.6256, 0.4986], ["Hf", 0.3885, 0.8747, 0.8005], ["Ti", 0.2704, 0.1732, 0.7678], ["O", 0.0091, 0.1447, 0.6517], ["O", 0.3568, 0.6394, 0.8475], ["O", 0.6509, 0.1232, 0.7121], ["O", 0.5012, 0.5285, 0.6212], ["O", 0.8522, 0.8589, 0.8812], ["O", 0.4143, 0.2757, 0.9554], ["O", 0.0966, 0.7286, 0.8658], ["Hf", 0.8989, 0.657, 0.6285], ["O", 0.4926, 0.8257, 0.5664], ["O", 0.4569, 0.8311, 0.737], ["O", 0.8545, 0.7433, 0.7129], ["Ti", 0.6575, 0.031, 0.764], ["O", 0.4966, 0.1018, 0.5829], ["O", 0.9451, 0.1342, 0.9353], ["O", 0.8021, 0.4242, 0.9256], ["O", 0.8919, 0.3092, 0.5921], ["Ti", 0.7826, 0.556, 0.5252], ["Ti", 0.3375, 0.9257, 0.9187], ["O", 0.6508, 0.6363, 0.7401], ["O", 0.9332, 0.025, 0.5622], ["O", 0.0973, 0.6693, 0.9795], ["O", 0.6681, 0.5921, 0.4842], ["O", 0.3144, 0.0375, 0.794], ["Ti", 0.4775, 0.3768, 0.6382], ["O", 0.2347, 0.1676, 0.88], ["Hf", 0.1735, 0.3188, 0.8421], ["O", 0.4527, 0.4639, 0.5117], ["O", 0.0397, 0.3806, 0.8054], ["O", 0.5202, 0.2471, 0.6694], ["O", 0.2076, 0.4935, 0.8401], ["O", 0.3361, 0.5574, 0.7592], ["O", 0.7147, 0.3473, 0.8159], ["Ti", 0.3489, 0.1541, 0.5779], ["O", 0.891, 0.9028, 0.484], ["O", 0.2187, 0.3932, 0.5177], ["O", 0.0474, 0.8432, 0.9269], ["O", 0.7312, 0.6013, 0.6585], ["O", 0.706, 0.6385, 0.8891], ["O", 0.3141, 0.3604, 0.8837], ["O", 0.6153, 0.6673, 0.5829], ["Ti", 0.0248, 0.1519, 0.708], ["O", 0.2713, 0.0084, 0.566], ["O", 0.1232, 0.1852, 0.5727], ["O", 0.127, 0.1714, 0.9801], ["O", 0.9321, 0.0445, 0.7292], ["Hf", 0.0984, 0.0268, 0.5496], ["O", 0.7883, 0.2342, 0.8808], ["O", 0.5965, 0.1754, 0.786], ["O", 0.735, 0.2181, 0.5328], ["O", 0.6099, 0.8297, 0.885], ["Ti", 0.7441, 0.3095, 0.5816], ["O", 0.5986, 0.5424, 0.8214], ["O", 0.7237, 0.7811, 0.8017], ["O", 0.8326, 0.7088, 0.5217], ["O", 0.4682, 0.8967, 0.9548], ["O", 0.8635, 0.8253, 0.9868], ["Ti", 0.1929, 0.0414, 0.8392], ["O", 0.4645, 0.0035, 0.6736], ["O", 0.167, 0.5156, 0.7004], ["Ti", 0.7914, 0.6099, 0.7139], ["Ti", 0.3159, 0.5509, 0.702], ["Hf", 0.7212, 0.9054, 0.8452], ["Hf", 0.1687, 0.6976, 0.5606], ["O", 0.2696, 0.7858, 0.5153], ["Ti", 0.3174, 0.0725, 0.6837], ["Ti", 0.0983, 0.1338, 0.9207], ["O", 0.2925, 0.3009, 0.7955], ["O", 0.1827, 0.1323, 0.7187], ["Ti", 0.0273, 0.2495, 0.6098], ["O", 0.8262, 0.5623, 0.5871], ["O", 0.6516, 0.9662, 0.6181], ["Ti", 0.3251, 0.5197, 0.8879], ["O", 0.7226, 0.9406, 0.9467], ["O", 0.1366, 0.1582, 0.8069], ["O", 0.3371, 0.2032, 0.526], ["O", 0.6549, 0.0584, 0.8676], ["O", 0.8165, 0.7962, 0.6046], ["O", 0.9309, 0.5428, 0.6795], ["O", 0.0488, 0.2821, 0.8941], ["Ti", 0.0131, 0.8645, 0.8707], ["O", 0.2232, 0.5583, 0.9289], ["O", 0.4679, 0.5543, 0.9045], ["O", 0.6499, 0.3818, 0.6266], ["O", 0.9138, 0.3232, 0.9773], ["O", 0.0055, 0.3081, 0.7148], ["O", 0.0452, 0.8431, 0.7362], ["O", 0.3301, 0.9167, 0.8602], ["O", 0.3898, 0.3283, 0.5935], ["O", 0.5039, 0.7492, 0.8086], ["Ti", 0.3979, 0.2317, 0.9026], ["Hf", 0.5942, 0.0971, 0.6521], ["Ti", 0.831, 0.553, 0.8959], ["O", 0.9174, 0.5413, 0.8486], ["Ti", 0.5465, 0.2381, 0.7336], ["O", 0.5359, 0.2602, 0.875], ["O", 0.3028, 0.5751, 0.5709], ["O", 0.4262, 0.0737, 0.9085], ["Hf", 0.7587, 0.7723, 0.9346], ["O", 0.4204, 0.9531, 0.5004], ["O", 0.2772, 0.9226, 0.6847], ["O", 0.3977, 0.1705, 0.731]]}, "structure_after_r2scan": {"lattice_angstrom": [[11.782, 0.0, 0.0], [0.0, 11.782, 0.0], [0.0, 0.0, 31.708]], "sites_fractional": [["Ga", 0.9878, 0.994, 0.4529], ["In", 0.2209, 0.2464, 0.4766], ["Ga", 0.0172, 0.5359, 0.4703], ["In", 0.2295, 0.7283, 0.4573], ["Ga", 0.4965, 0.0065, 0.4542], ["In", 0.717, 0.2263, 0.4627], ["Ga", 0.5363, 0.5171, 0.4696], ["In", 0.7638, 0.7574, 0.4621], ["As", 0.1057, 0.3777, 0.4247], ["As", 0.3707, 0.14, 0.42], ["As", 0.1145, 0.8713, 0.4126], ["As", 0.3949, 0.6207, 0.4212], ["As", 0.6106, 0.3756, 0.4186], ["As", 0.8779, 0.1354, 0.4162], ["As", 0.6092, 0.8631, 0.4175], ["As", 0.8957, 0.6327, 0.416], ["Ga", 0.0007, 0.2565, 0.3719], ["In", 0.2541, 0.0047, 0.3715], ["Ga", 0.0003, 0.7504, 0.3678], ["In", 0.2501, 0.4945, 0.3751], ["Ga", 0.495, 0.2486, 0.3715], ["In", 0.7454, 0.9963, 0.3725], ["Ga", 0.4956, 0.7447, 0.3703], ["In", 0.7538, 0.5008, 0.3736], ["As", 0.1151, 0.125, 0.3251], ["As", 0.385, 0.375, 0.3251], ["As", 0.1151, 0.625, 0.3251], ["As", 0.385, 0.875, 0.3251], ["As", 0.6151, 0.125, 0.3251], ["As", 0.885, 0.375, 0.3251], ["As", 0.6151, 0.625, 0.3251], ["As", 0.885, 0.875, 0.3251], ["Ga", 0.0, 0.0, 0.2787], ["In", 0.25, 0.25, 0.2787], ["Ga", 0.0, 0.5, 0.2787], ["In", 0.25, 0.75, 0.2787], ["Ga", 0.5, 0.0, 0.2787], ["In", 0.75, 0.25, 0.2787], ["Ga", 0.5, 0.5, 0.2787], ["In", 0.75, 0.75, 0.2787], ["As", 0.1151, 0.375, 0.2322], ["As", 0.385, 0.125, 0.2322], ["As", 0.1151, 0.875, 0.2322], ["As", 0.385, 0.625, 0.2322], ["As", 0.6151, 0.375, 0.2322], ["As", 0.885, 0.125, 0.2322], ["As", 0.6151, 0.875, 0.2322], ["As", 0.885, 0.625, 0.2322], ["Ga", 0.0, 0.25, 0.1858], ["In", 0.25, 0.0, 0.1858], ["Ga", 0.0, 0.75, 0.1858], ["In", 0.25, 0.5, 0.1858], ["Ga", 0.5, 0.25, 0.1858], ["In", 0.75, 0.0, 0.1858], ["Ga", 0.5, 0.75, 0.1858], ["In", 0.75, 0.5, 0.1858], ["As", 0.1151, 0.125, 0.1393], ["As", 0.385, 0.375, 0.1393], ["As", 0.1151, 0.625, 0.1393], ["As", 0.385, 0.875, 0.1393], ["As", 0.6151, 0.125, 0.1393], ["As", 0.885, 0.375, 0.1393], ["As", 0.6151, 0.625, 0.1393], ["As", 0.885, 0.875, 0.1393], ["Ga", 0.0011, 0.9965, 0.0953], ["In", 0.2576, 0.2483, 0.0934], ["Ga", 0.9988, 0.5013, 0.0945], ["In", 0.253, 0.7494, 0.0905], ["Ga", 0.4999, 0.9999, 0.0945], ["In", 0.7429, 0.2553, 0.0908], ["Ga", 0.5033, 0.5012, 0.0873], ["In", 0.751, 0.7434, 0.0905], ["As", 0.1267, 0.3854, 0.0503], ["As", 0.3942, 0.1249, 0.046], ["As", 0.1075, 0.8752, 0.0466], ["As", 0.3934, 0.6388, 0.0382], ["As", 0.6208, 0.374, 0.0354], ["As", 0.8891, 0.1225, 0.0503], ["As", 0.6184, 0.8856, 0.0493], ["As", 0.891, 0.6163, 0.0457], ["Ga", 0.0135, 0.2503, 0.0115], ["In", 0.2212, 0.0343, 0.0097], ["Ga", 0.9951, 0.7554, 0.9952], ["In", 0.2269, 0.5316, 0.0004], ["Ga", 0.5212, 0.2207, 0.9934], ["In", 0.7801, 0.9812, 0.0033], ["Ga", 0.5123, 0.7829, 0.9945], ["In", 0.8014, 0.4676, 0.9926], ["O", 0.8715, 0.8079, 0.7951], ["Ti", 0.2014, 0.6019, 0.8105], ["Ti", 0.3595, 0.8953, 0.5483], ["O", 0.807, 0.4968, 0.7584], ["Hf", 0.4307, 0.6821, 0.599], ["O", 0.6622, 0.1407, 0.5996], ["O", 0.0395, 0.6117, 0.7889], ["Ti", 0.3301, 0.8012, 0.6885], ["O", 0.6911, 0.4437, 0.5562], ["O", 0.6991, 0.9333, 0.5491], ["O", 0.4405, 0.7407, 0.655], ["Hf", 0.5818, 0.9997, 0.9196], ["O", 0.2784, 0.7784, 0.9326], ["Ti", 0.8919, 0.2677, 0.9207], ["O", 0.9004, 0.492, 0.5057], ["Ti", 0.658, 0.8307, 0.5931], ["Ti", 0.0091, 0.4136, 0.6814], ["O", 0.0584, 0.8558, 0.5474], ["O", 0.286, 0.7904, 0.5921], ["Hf", 0.5956, 0.0682, 0.5408], ["O", 0.2021, 0.7604, 0.7901], ["O", 0.2561, 0.1417, 0.6354], ["Ti", 0.6543, 0.5198, 0.6084], ["O", 0.0557, 0.0047, 0.8901], ["O", 0.0435, 0.6722, 0.6028], ["Ti", 0.1593, 0.6901, 0.9233], ["Hf", 0.8391, 0.88, 0.7379], ["O", 0.6067, 0.1172, 0.9645], ["O", 0.3751, 0.4413, 0.681], ["Hf", 0.5586, 0.6458, 0.8537], ["O", 0.0508, 0.3652, 0.6296], ["Ti", 0.6674, 0.1987, 0.8471], ["O", 0.2522, 0.6647, 0.6928], ["O", 0.5669, 0.3565, 0.7406], ["O", 0.2232, 0.0082, 0.9445], ["O", 0.0978, 0.0765, 0.4853], ["Ti", 0.9421, 0.4863, 0.7968], ["Ti", 0.335, 0.441, 0.5478], ["O", 0.0585, 0.9015, 0.8265], ["O", 0.7516, 0.9901, 0.7869], ["Ti", 0.0329, 0.7829, 0.7863], ["O", 0.8704, 0.6275, 0.9401], ["Ti", 0.6642, 0.4262, 0.7789], ["O", 0.5129, 0.9274, 0.7924], ["O", 0.6546, 0.8679, 0.7322], ["Ti", 0.5636, 0.7644, 0.7614], ["Hf", 0.8826, 0.8796, 0.5462], ["O", 0.6233, 0.7027, 0.9688], ["O", 0.6209, 0.0811, 0.4766], ["O", 0.117, 0.6357, 0.4986], ["Hf", 0.3439, 0.8524, 0.8022], ["Ti", 0.2277, 0.1499, 0.7657], ["O", 0.9925, 0.1268, 0.6434], ["O", 0.282, 0.6433, 0.8577], ["O", 0.6022, 0.0928, 0.7089], ["O", 0.487, 0.5158, 0.6105], ["O", 0.8514, 0.8373, 0.8823], ["O", 0.4209, 0.2711, 0.9519], ["O", 0.0757, 0.7122, 0.8728], ["Hf", 0.8986, 0.6668, 0.6313], ["O", 0.4936, 0.8276, 0.5695], ["O", 0.4041, 0.808, 0.7395], ["O", 0.8264, 0.7374, 0.6957], ["Ti", 0.6114, 0.0138, 0.7632], ["O", 0.4617, 0.0885, 0.5856], ["O", 0.9359, 0.1319, 0.9405], ["O", 0.7822, 0.411, 0.9272], ["O", 0.8615, 0.2822, 0.5864], ["Ti", 0.783, 0.5611, 0.5292], ["Ti", 0.3277, 0.9238, 0.9186], ["O", 0.626, 0.6374, 0.7363], ["O", 0.9324, 0.0364, 0.5593], ["O", 0.104, 0.6466, 0.9784], ["O", 0.6677, 0.5907, 0.4869], ["O", 0.266, 0.0113, 0.7915], ["Ti", 0.4566, 0.3734, 0.6393], ["O", 0.2076, 0.1489, 0.8777], ["Hf", 0.153, 0.299, 0.8407], ["O", 0.4545, 0.4689, 0.5146], ["O", 0.021, 0.3628, 0.8009], ["O", 0.4885, 0.2335, 0.6666], ["O", 0.1775, 0.4706, 0.8438], ["O", 0.2907, 0.5422, 0.7695], ["O", 0.7149, 0.3086, 0.8075], ["Ti", 0.3204, 0.1614, 0.5795], ["O", 0.8829, 0.9053, 0.4824], ["O", 0.2237, 0.3982, 0.5162], ["O", 0.0507, 0.8166, 0.9392], ["O", 0.7046, 0.5507, 0.6631], ["O", 0.7039, 0.6305, 0.8882], ["O", 0.3089, 0.3379, 0.8779], ["O", 0.6143, 0.6747, 0.5936], ["Ti", 0.9866, 0.1391, 0.6998], ["O", 0.257, 0.0075, 0.5655], ["O", 0.117, 0.1922, 0.5682], ["O", 0.1252, 0.1714, 0.9809], ["O", 0.8884, 0.0311, 0.7165], ["Hf", 0.0946, 0.0328, 0.5447], ["O", 0.7852, 0.2235, 0.8815], ["O", 0.559, 0.1549, 0.7821], ["O", 0.675, 0.2249, 0.5281], ["O", 0.6172, 0.828, 0.8852], ["Ti", 0.7114, 0.286, 0.5806], ["O", 0.6, 0.5182, 0.8162], ["O", 0.6609, 0.7502, 0.8082], ["O", 0.8163, 0.7194, 0.5245], ["O", 0.4637, 0.893, 0.9524], ["O", 0.8547, 0.8198, 0.9857], ["Ti", 0.1574, 0.0242, 0.8405], ["O", 0.4166, 0.9883, 0.6666], ["O", 0.1371, 0.4505, 0.7087], ["Ti", 0.7621, 0.6008, 0.711], ["Ti", 0.2716, 0.5239, 0.7127], ["Hf", 0.7314, 0.8803, 0.8389], ["Hf", 0.1614, 0.7099, 0.5593], ["O", 0.278, 0.8045, 0.5134], ["Ti", 0.2829, 0.058, 0.6803], ["Ti", 0.0924, 0.1299, 0.9236], ["O", 0.2617, 0.2774, 0.7921], ["O", 0.1379, 0.1258, 0.7172], ["Ti", 0.0036, 0.2367, 0.6036], ["O", 0.8151, 0.5743, 0.5913], ["O", 0.6282, 0.9241, 0.6339], ["Ti", 0.3126, 0.503, 0.8841], ["O", 0.7188, 0.9334, 0.9456], ["O", 0.1004, 0.1401, 0.8082], ["O", 0.3255, 0.195, 0.5253], ["O", 0.6603, 0.0385, 0.8613], ["O", 0.8206, 0.8071, 0.6036], ["O", 0.922, 0.542, 0.6779], ["O", 0.0365, 0.2746, 0.8956], ["Ti", 0.0067, 0.8487, 0.8855], ["O", 0.2361, 0.5379, 0.9326], ["O", 0.4599, 0.5428, 0.8878], ["O", 0.6247, 0.3625, 0.6241], ["O", 0.9192, 0.3333, 0.977], ["O", 0.9458, 0.2887, 0.7068], ["O", 0.0106, 0.8353, 0.7363], ["O", 0.2874, 0.9106, 0.8612], ["O", 0.3655, 0.3268, 0.5942], ["O", 0.4529, 0.724, 0.8119], ["Ti", 0.4054, 0.2245, 0.8996], ["Hf", 0.5526, 0.0727, 0.6462], ["Ti", 0.8204, 0.5368, 0.8985], ["O", 0.8952, 0.5065, 0.8496], ["Ti", 0.5093, 0.2154, 0.7299], ["O", 0.5431, 0.2488, 0.8737], ["O", 0.293, 0.5852, 0.5685], ["O", 0.4223, 0.0633, 0.9023], ["Hf", 0.7473, 0.7632, 0.9357], ["O", 0.4551, 0.9773, 0.5107], ["O", 0.2221, 0.9153, 0.6856], ["O", 0.3578, 0.1479, 0.7284]]}, "definitions": "The barrier for holes is the channel's valence edge less the insulator's, and that for electrons is the insulator's conduction edge less the channel's. By our own rule, the glass's valence edge passes over one filled level for every 20 anions, which in oxides usually puts it 0.2 to 0.7 eV under the highest, and with nitrogen can put it further. Its conduction edge passes over up to as many empty levels that are spread over fewer than ten atoms.", "run_times": ["r²SCAN and HSE06 on the channel's crystal in our DFT code (8 atoms): 279 s on 16 vCPUs (AMD EPYC).", "melt, quench and vibrations of the glass with PET-MAD, 6 runs (102 atoms): 1,561 to 2,541 s each on 4 vCPUs (AMD EPYC).", "r²SCAN relaxation of the glass in our DFT code, 6 runs (102 atoms): 176 to 588 s each on 16 vCPUs (AMD EPYC).", "levels of the glass in our DFT code, once with HSE06 and twice with dielectric-dependent PBE0, 6 runs (102 atoms): 340 to 670 s each on 16 vCPUs (AMD EPYC).", "melt and quench of the insulator on the channel with PET-MAD, 10 runs (241 atoms): 1,043 to 1,632 s each on 16 vCPUs (AMD EPYC).", "r²SCAN relaxation of the stack in our DFT code, 10 runs (241 atoms): 284 to 987 s each on 16 vCPUs (AMD EPYC, Intel Xeon)."]}